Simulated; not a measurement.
{"formula": "CuHg2GaTe4", "space_group": "I-4", "property": "surface energy and work function", "of": {"face": "(0 0 1)", "terminations": ["half a plane of CuHg, with 2 Te at 1.50 Å beneath it as cut", "half a plane of CuHg, with 2 Te at 1.50 Å beneath it as cut"]}, "method": {"name": "r²SCAN+rVV10 on a slab", "program": "dft", "known_error": "In our r²SCAN tests, work functions were 0.2 eV too low on average and up to 0.7 (37 faces of 16 crystals), and five elements' mean surface energies within 21% of measurement; compounds' are untested."}, "notes": ["The surface stress is rough: in our test on one face of a metal, it went from 0.8 to 1.9 N/m with the mesh and the thickness.", "The cut leaves half of one plane on each side, and a face that ends in a whole plane can have very different values.", "The cut breaks 5.1 Cu–Te (2.55 Å) and 5.1 Hg–Te (2.82 Å) bonds per nm², for the two new faces together.", "The slab's two sides end in the same planes, but their atoms may lie differently, so its energy and stress are their means, and any pair of numbers has one for each.", "The slab is bare and stoichiometric. A learned potential (PET-OMat) chose its cut and starting positions, from which r²SCAN+rVV10 relaxed it, with its middle held. A reconstruction may have been missed, and no other thickness was tried.", "The values leave out spin–orbit coupling.", "The remaining notes are on the crystal's structure and ground state.", "r²SCAN+rVV10 puts Cu's and Ag's filled d levels too high, so such a compound's gap is typically 0.6 to 1.1 eV too narrow, and can close."], "caution": "Some of these results are doubtful; see the notes after them.", "structure": {"cell": {"a": 6.289, "c": 12.348}, "sites": [["Cu", "2a", 0, 0, 0], ["Hg", "2b", 0, 0, 0.5], ["Hg", "2c", 0, 0.5, 0.25], ["Ga", "2d", 0, 0.5, 0.75], ["Te", "8g", 0.2179, 0.2454, 0.8784]], "relaxed_in": "r²SCAN+rVV10", "starting_structure": "a calculated one from the Alexandria database", "slab": {"atoms": 48, "thickness_A": 18.5, "surface_cell": {"a": 6.29, "b": 12.58, "gamma": 90.0}}}, "values": {"mean_surface_energy_J_per_m2": 0.54, "work_function_eV": null, "mean_tensile_surface_stress_averaged_over_directions_N_per_m": 0.3, "outer_atoms_move_out_from_slab_middle_A": [{"Cu": -1.04, "Hg": -1.1}, {"Cu": -1.0, "Hg": -1.06}]}, "ground_state": {"method": "r²SCAN+rVV10", "program": "dft", "energy_above_hull_meV_per_atom": 0, "magnetic_order": "none"}, "notes_on_the_results": {"notes": ["The crystal has next to no gap, but the slab has one of 0.61 eV, and its Fermi level is taken at the middle of that. So its levels are unreliable, and aren't given as values.", "Relaxing moves Hg atoms by up to 1.1 Å, so the values are of a face that has rearranged, and may no longer end as it was cut.", "Another cut of this face gives 0.68 J/m², as the mean of its two sides."]}, "run_times": {"this_property": ["The learned potential PET-OMat, first guess at the structure, which DFT may not use (8 atoms): 12 s on 4 vCPUs (AMD EPYC).", "The learned potential PET-OMat, screening and relaxations of candidate slabs, 3 runs (at most 112 atoms): from 57 s (1 face) to 7.5 min (14 faces) on 16 vCPUs (AMD EPYC), summing to 10 min.", "r²SCAN+rVV10 relaxation in a fixed cell, 5 runs (cell with vacuum): from 91 s (24 atoms, 36 k-points, 6 steps) to 9.1 min (80 atoms, 12 k-points, 7 steps) on 16 vCPUs (AMD EPYC), summing to 19 min.", "r²SCAN+rVV10 single point, 10 runs: from 40 s (8 atoms, 960 k-points) to 5.7 min (80 atoms, 18 k-points, cell with vacuum) on 16 vCPUs, summing to 25 min.", "r²SCAN+rVV10 single point with band energies, 4 runs (cell with vacuum): from 1.9 min (24 atoms, 64 k-points, bands at 20 k-points) to 8.8 min (80 atoms, 18 k-points, bands at 11 k-points) on 16 vCPUs, summing to 23 min.", "Together these used 21 vCPU-hours.", "These runs were for 5 cuts of its faces together."]}}